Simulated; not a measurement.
{"film": "amorphous In–Ga–Zn oxide (In:Ga:Zn = 2:1:3)", "defect": "an oxygen vacancy", "method": "Plane-wave PAW DFT in VASP 6.6.1, with the potentials In_d, Ga_d_GW, Zn, O and H, at 450 eV, in a periodic amorphous cell of about 72 metal atoms, made self-consistent at the one k-point (¼, ¼, ¼). Each run begins with a rough one in PBEsol, which in a charged cell gives a BRMIX warning, as it starts from neutral atoms. Every run is a single point at a structure that r²SCAN relaxed in our DFT code, in a cell that a learned potential had quenched. A defect's structure is a minimum from a search about one site. It needn't be the lowest there, nor its charge the stable one. The cell has one defect for about 100 O, and a uniform background cancels any charge. Its O are matched to the perfect film's by the least movement, which also names any vacant site, and a distance from the defect is from the nearest of that site and its H. r²SCAN and LAK are meta-GGAs, and HSE06 is a screened hybrid. A shift is a core electron's binding energy, as XPS sees it, less its element's mean in the perfect cell. An initial-state shift has no hole, and is that of the depth of r²SCAN's 1s level, for the metals too. A shift with the hole comes from the cost in total energy of taking an electron from one atom's O 1s, In 3d, Ga 2p or Zn 2p shell and out of the cell, while the valence electrons relax, without spin, and the atoms and the other core electrons are held. That cost less the 1s level's depth is set against its mean over eight O, or two atoms of that metal, drawn at random from the perfect cell, and the difference is added to the initial-state shift. A defect's cell is aligned with the perfect one on the levels of the half of the atoms that lie furthest from the defect. The atoms described are any hydroxyl's O, the nearest metal to any H on metal and, where electrons are trapped, the nearby metal or pair of metals whose spheres gain most s electrons in r²SCAN. Beside an H, those must also match the metals that hold the electrons in our DFT code. If that leaves no O or no metal, the most changed one is added, which is that within 4 Å whose 1s level the defect moves most, up or down. In, Ga and Zn count as bonded to O within 2.65, 2.35 and 2.5 Å, and to H within 2.45, 2.2 and 2.25, and H to O within 1.3.", "film's_making": "The film is modelled by 7 cubic, periodic and stoichiometric cells of 162 atoms, with no surface and no hydrogen of their own. A learned potential cooled each from a melt, at 10 K/ps from 1,900 to 700 K, at no pressure. 3 more of this film's cells were dropped for beginning to crystallise. r²SCAN relaxed the cells to zero pressure, though a cube keeps a shear stress of about 1 GPa, and aged them: it put a vacancy (neutral, and +2) or a proton at each O, or a hydride beside each metal atom, relaxed, undid that and relaxed again, and kept any form that was over 0.04 eV lower with no O–O or metal–metal bond. A wider search can still find lower ones. A sputtered or ALD film isn't made so, and its structure may differ.", "known_errors": "An initial-state shift can have the wrong sign beside a defect: in our first 450 or so defects, r²SCAN's hole added 0.4 to 1.0 eV at a hydroxyl, and took 0.3 to 1.0 eV from a metal with trapped electrons, 0.2 ± 0.1 from a hydride's metal and 0.1 ± 0.2 from an O beside a vacancy. Beside a charged defect that was alone, with no free carriers, the shifts would be roughly 0.2 eV higher for each positive charge and lower for each negative one, which can be 100% of them, and that isn't added. The few drawn atoms leave the zero of the shifts with a hole unsure by about 0.04 eV, or 8% of a shift of 0.5 eV. In five defects' cells, a cutoff of 600 eV or four k-points moved r²SCAN's shifts by at most 0.01 eV, or 2% of their mean size. Between gases, such shifts were within about 5% of those of PySCF with all electrons, though each metal had only two or three gases. No larger cell was tried, and no second code has repeated a film.", "lab_check": "Against hydroxyls' measured O 1s shifts in eight crystalline hydroxides and oxyhydroxides, r²SCAN's were 14% (0.16 eV) off on average, mostly too small, which passes our bar of 25%. LAK's and HSE06's were 12% off. In amorphous InGaZnO₄, ZnGa₂O₄ and ZnAl₂O₄, seven separations of O 1s from a metal's line, less the same in that metal's own oxide, were 92% (0.23 eV) off in r²SCAN, which misses that bar, though the sources themselves scatter by 0.1 to 0.3 eV. The shifts of metal–metal bonds in GaSe and InSe had the right sign and were 33% too small, but are too few for a test. No shift at a vacancy or a hydride was checked.", "series": "XPS shifts: oxygen vacancies in amorphous In–Ga–Zn oxide (In:Ga:Zn = 2:1:3)", "cell": {"name": "cell 6, site 148", "atoms_with_no_defect": "In24 Ga12 Zn36 O90", "side_Å": 12.56, "film's_density_g/cm³": 6.06}, "charge": "+2", "metals_about_the_vacant_site_in_the_perfect_film": "In3Zn", "atoms_within_4_Å_of_the_defect_or_described_below,_by_their_numbers_in_this_cell,_xyz_in_Å": "the vacant site: 0.00 0.00 0.00; O 84: -1.22 -1.59 0.59; Zn 57: 0.64 -1.93 0.66; In 2: 1.85 0.80 0.78; O 125: 1.70 0.61 -1.34; O 130: -0.80 1.23 1.74; In 6: -2.25 0.16 0.77; In 4: 0.01 1.19 -2.35; O 158: -1.26 -0.35 -2.58; O 75: 2.65 -1.24 0.54; O 76: -0.62 2.86 -1.30; O 74: 1.49 2.85 0.80; O 73: -3.11 1.09 -0.90; In 5: -0.47 3.32 1.11; O 147: 1.01 -3.43 -0.49; O 103: 1.02 -2.49 2.50; O 90: 2.13 0.91 2.88; Zn 46: -3.09 -0.51 -2.18; Zn 68: -0.87 0.78 3.67; Ga 24: 2.98 0.17 -2.65", "about_this_form": ["The film doesn't go back once this defect is undone, so its changes include a lasting rearrangement."], "atoms": [{"line": "O 1s of atom 130", "is": "the most changed O within 4 Å", "neighbours_(and_how_many_O_each_metal_has)": "Zn at 1.98 Å (4 O), In at 2.05 Å (4 O), In at 2.22 Å (6 O)", "from_the_defect_Å": 2.28, "in_the_perfect_film": "Zn at 1.97 Å (4 O), In at 2.03 Å (5 O), In at 2.13 Å (6 O)", "moved_from_there_Å": 0.66, "initial-state_shift_in_r²SCAN_eV": 0.64, "of_which_the_change_from_the_perfect_film_eV": 1.0, "shift_with_the_hole_eV": {"r²SCAN": 0.39, "LAK": 0.43, "HSE06": 0.42}}, {"line": "Zn 2p of atom 68", "is": "the most changed metal within 4 Å", "neighbours": "O at 1.93, 1.94, 1.98 and 2.43 Å; nearest metal Zn at 2.92 Å", "from_the_defect_Å": 3.85, "in_the_perfect_film": "O at 1.95, 1.96, 1.97 and 2.21 Å; nearest metal Zn at 2.83 Å", "moved_from_there_Å": 0.54, "initial-state_shift_in_r²SCAN_eV": 0.48, "of_which_the_change_from_the_perfect_film_eV": 0.55, "shift_with_the_hole_eV": {"r²SCAN": 0.37, "LAK": 0.38, "HSE06": 0.39}}], "other_atoms_within_4_Å": {"columns": "the atom (and its neighbours), its distance from the defect in Å, its initial-state shift in r²SCAN, and the change in that from the perfect film, in eV", "rows": ["O 84 (In2Zn, was In3Zn) 2.09 0.22 0.03", "Zn 57 (4 O) 2.14 0.34 0.20", "In 2 (5 O, was 6 O) 2.16 0.07 0.41", "O 125 (In2Ga, was In3Ga) 2.25 0.10 0.32", "In 6 (4 O, was 5 O) 2.39 0.61 0.36", "In 4 (4 O, was 6 O) 2.64 0.15 0.29", "O 158 (InZn2) 2.90 0.04 0.41", "O 75 (In3Zn, was In3) 2.98 0.11 0.36", "O 76 (In4) 3.20 0.56 0.33", "O 74 (In3, was In3Zn) 3.31 -0.57 -0.08", "O 73 (In2GaZn) 3.42 0.76 0.07", "In 5 (6 O) 3.54 -0.06 0.32", "O 147 (In2Zn2) 3.60 -0.02 -0.24", "O 103 (InGaZn, was In2GaZn) 3.67 0.08 -0.43", "O 90 (In2Zn2) 3.70 0.30 0.14", "Zn 46 (4 O) 3.82 0.43 0.11", "Ga 24 (4 O) 3.99 0.40 0.20"]}, "initial-state_shifts_in_r²SCAN_of_the_cell's_89_O": {"mean_change_from_the_perfect_film_of_the_11_within_4_Å_eV": 0.17, "greatest_eV": {"here": 1.07, "at_the_same_sites_in_the_perfect_film": 0.96}, "number_over_+0.8_eV": {"here": 2, "at_the_same_sites_in_the_perfect_film": 1}}, "rough_addition_to_the_shifts_beside_the_defect_if_it_were_alone,_with_no_background_or_free_carriers,_as_a_point_charge_in_the_film's_calculated_static_permittivity_eV": 0.37, "mean_seconds_for_one_hole_on_16_vCPUs,_with_the_last_two_starting_from_r²SCAN's_orbitals": {"the start in PBEsol": 234, "r²SCAN": 452, "LAK": 486, "HSE06": 3690}, "run_times": ["r²SCAN ground state, with core levels and field gradients, in VASP, 2 runs (161 to 162 atoms): 381 to 612 s each on 16 vCPUs (AMD EPYC, Intel Xeon).", "single points with a core hole in r²SCAN, then LAK, then HSE06, in VASP, 2 runs (161 atoms): 3,774 to 5,951 s each on 16 vCPUs (AMD EPYC, Intel Xeon).", "LAK ground state, with core levels and field gradients, in VASP (161 atoms): 877 s on 16 vCPUs (Intel Xeon).", "HSE06 ground state, with core levels and field gradients, in VASP (161 atoms): 3,221 s on 16 vCPUs (Intel Xeon)."]}